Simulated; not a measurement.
{"formula": "Zn3In2O6", "space_group": "P2_1/m", "property": "Bader charges", "method": {"name": "r²SCAN, with Bader's analysis of the density", "program": "our DFT code", "known_error": "In our tests on over 100 crystals, our DFT code's and VASP's mean charges of an element differed by 0.01 e in the median, and by about 0.3 e at most, in perchlorates, where our DFT code's match a calculation with all the electrons."}, "notes": ["Sites are numbered by element in the order of the structure's list, and are given only where an element's atoms differ by 0.05 e or more.", "A Bader charge is not an oxidation state: in a salt it's usually smaller, and in an alloy it also counts how the atoms share the space.", "Our own script averages the atoms' charges, and gives any maximum of the density on a bond between two like atoms of a non-metal or metalloid to those atoms.", "The remaining notes are on the crystal's structure and ground state.", "The gap of an oxide of Zn, Cd, In or tetravalent Sn in r²SCAN is often half the real one."], "structure": {"cell": {"a": 5.84, "b": 6.751, "c": 14.114, "beta": 97.89}, "sites": [["Zn", "2e", 0.2312, 0.25, 0.2131], ["Zn", "2e", 0.3548, 0.25, 0.5907], ["Zn", "4f", 0.1343, 0.0009, 0.4097], ["Zn", "4f", 0.2599, 0.5036, 0.7862], ["In", "2a", 0, 0, 0], ["In", "2e", 0.4984, 0.25, 0.9985], ["In", "2e", 0.6306, 0.25, 0.4019], ["In", "2e", 0.7533, 0.25, 0.7665], ["O", "2e", 0.1879, 0.25, 0.0725], ["O", "2e", 0.3001, 0.25, 0.4283], ["O", "2e", 0.3918, 0.25, 0.7465], ["O", "2e", 0.5768, 0.25, 0.2491], ["O", "2e", 0.6956, 0.25, 0.5986], ["O", "2e", 0.8061, 0.25, 0.9201], ["O", "4f", 0.0763, 0.0139, 0.2552], ["O", "4f", 0.1881, 0.0031, 0.5725], ["O", "4f", 0.308, 0.5031, 0.9268]], "relaxed_in": "r²SCAN", "starting_structure": "a calculated one from the Alexandria database"}, "values": {"mean_charges_e": {"Zn": 1.31, "In": 1.91, "O": -1.29}, "charges_of_unlike_sites_e": {"In1": 1.94, "In2": 1.95, "In3": 1.87, "In4": 1.88}, "mean_basin_volumes_Å3": {"Zn": 10.3, "In": 12.9, "O": 13.5}}, "ground_state": {"method": "r²SCAN", "program": "our DFT code", "energy_above_hull_meV_per_atom": 40, "magnetic_order": "none"}, "run_times": {"this_property": ["Our DFT code, r²SCAN single point with Bader charges (44 atoms, 72 k-points): 40 s on 16 vCPUs (AMD EPYC)."]}}